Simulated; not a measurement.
{"formula": "Tl3InCr2Se6", "space_group": "C2/m", "property": "relaxed structure and formation energy", "method": {"name": "r²SCAN+rVV10", "program": "our DFT code"}, "notes": ["A learned potential took the relaxation's first steps, and DFT finished it. No distortion of lower symmetry was looked for, except any that an order of spins or orbitals brings, so the crystal may be unstable against one.", "The values with spin–orbit coupling rest on a further run, with no atom moved and the spins started along c. All the others leave it out. In our tests on six compounds, our DFT code and VASP differed by 0.01 eV per atom on average in the coupling's effect on the formation energy.", "The hull is built from a list of measured and predicted phases of these elements, in the same method. Most of those were relaxed by a learned potential and then loosely by DFT, which in a few left the potential's cell as it was.", "In our tests the cohesive energies of 22 transition metals missed by 0.4 eV per atom on average, and a compound carries its elements' errors in proportion.", "Without spin–orbit coupling, which lowers free atoms of Tl, Pb, Bi and Po, the cohesive energy is too high.", "The states at the Fermi level are averaged over about 0.1 eV.", "A label such as Tl1 counts that element's sites, in the structure's order.", "Our list of phases has no other structure of this formula, so none was compared.", "Without a U, r²SCAN+rVV10 can turn an insulating sulfide or selenide with moments into a metal, as r²SCAN did GaV₄S₈ in our tests, though most such metals had no gap in HSE06 either.", "r²SCAN+rVV10 can give a metal moments that are too large, or that the real one lacks, and can choose the wrong order."], "values": {"formation_energy_eV_per_atom": -0.681, "energy_above_hull_meV_per_atom": 21, "cohesive_energy_eV_per_atom": 3.47, "band_gap_eV": 0.0, "states_at_fermi_level_per_eV_per_atom": 0.05, "unenhanced_sommerfeld_coefficient_mJ_per_K2_per_mol_of_atoms": 0.11, "density_g_per_cm3": 7.44, "volume_Å3_per_atom": 24.3, "magnetic_order": "ferromagnetic", "kind_of_order_is_decided_in_this_method": true, "net_moment_μB_per_formula_unit": 6.02, "formation_energy_with_spin_orbit_eV_per_atom": -0.647, "band_gap_with_spin_orbit_eV": 0.0, "states_at_fermi_level_with_spin_orbit_per_eV_per_atom": 0.06, "dimensions_of_bonding": 3, "is_polar": false, "nearest_neighbours_Å": {"Cr–Se": 2.57, "In–Se": 2.72, "Tl–Se": 3.19}, "neighbours": {"Tl1": "6 Se (2 at 3.19 and 4 at 3.28 Å)", "Tl2": "6 Se (2 at 3.20, 2 at 3.27 and 2 at 3.28 Å) and 1 Tl at 3.68 Å", "In": "6 Se (2 at 2.72 and 4 at 2.76 Å) [InSe₆ octahedron, angles 84 to 96°]", "Cr": "6 Se (2 at 2.57 and 4 at 2.59 Å) [CrSe₆ octahedron, angles 82 to 93°]", "Se1": "2 Cr at 2.57 Å, 1 In at 2.72 Å and 3 Tl (1 at 3.19 and 2 at 3.27 Å)", "Se2": "2 Cr at 2.59 Å, 1 In at 2.76 Å and 3 Tl (1 at 3.20 and 2 at 3.28 Å)"}, "shortest_distances_of_other_pairs_Å": {"In–Cr": 3.85, "Cr–Cr": 3.86}, "lowest_mixture_of_other_formulas": [{"formula": "TlCrSe2", "space_group": "P-3m1", "share_of_atoms": 0.667, "formation_energy_eV_per_atom": -0.72, "structure_is_by_analogy": true}, {"formula": "TlInSe2", "space_group": "I4/mcm", "share_of_atoms": 0.333, "formation_energy_eV_per_atom": -0.666, "structure_is_from": "the Materials Project"}], "energy_above_that_mixture_meV_per_atom": 21}, "structure": {"cell": {"a": 6.684, "b": 11.574, "c": 7.856, "beta": 106.37}, "sites": [["Tl", "2a", 0, 0, 0], ["Tl", "4g", 0, 0.3412, 0], ["In", "2d", 0, 0.5, 0.5], ["Cr", "4h", 0, 0.167, 0.5], ["Se", "4i", 0.2086, 0, 0.6816], ["Se", "8j", 0.2394, 0.3236, 0.6892]], "relaxed_in": "r²SCAN+rVV10", "before_relaxation": {"source": "a calculated one from the Alexandria database", "space_group": "C2/m", "cell": {"a": 6.778, "b": 11.734, "c": 7.907, "beta": 106.52}, "sites": [["Tl", "2a", 0, 0, 0], ["Tl", "4g", 0, 0.3412, 0], ["In", "2d", 0, 0.5, 0.5], ["Cr", "4h", 0, 0.1669, 0.5], ["Se", "4i", 0.2053, 0, 0.6794], ["Se", "8j", 0.2398, 0.3223, 0.687]]}}, "notes_on_the_results": {"notes": ["Through its 6 Se, each Tl shares edges with 6 Tl, 2 In and 4 Cr, and corners with 2 In and 4 Cr. Through its 6 Se, In shares edges with 6 Tl and 6 Cr, and corners with 6 Tl. Through its 6 Se, Cr shares edges with 6 Tl, 3 In and 3 Cr, and corners with 6 Tl.", "The formation energy is relative to hcp Tl, fcc In, antiferromagnetic bcc Cr and trigonal Se.", "It has no gap, as the valence and conduction bands overlap, by at least 0.38 eV.", "With spin–orbit coupling it has no gap, as the valence and conduction bands, of both spins together, overlap by at least 0.45 eV. Without it there is none, as they overlap by at least 0.38 eV. The two overlaps come from different k-points, so a change in them needn't all be the coupling's."], "on_the_method": {"known_error": "On compounds with a large volume per atom in our tests, it missed measured formation enthalpies by 0.06 eV per atom and volumes by 1.7% on average. Its competing phases and elements may have used any of our builds. Put on one zero, their energies agreed within 0.13 meV per atom in nine of ten, but about one magnetic run in fifty ended in another state."}}, "run_times": {"relaxation_and_ground_state": ["The learned potential PET-OMat, first guess at the structure, which DFT may not use (12 atoms): 6 s on 4 vCPUs (Intel Xeon).", "Our DFT code, r²SCAN+rVV10 single point (12 atoms, 32 k-points, spin-polarised): 30 s on 4 vCPUs (Intel Xeon).", "Our DFT code, r²SCAN+rVV10 single point, 16 runs (light settings): from 10 s (12 atoms, 180 k-points) to 56 s (24 atoms, 90 k-points, spin-polarised) on 16 vCPUs, summing to 7.8 min.", "Our DFT code, r²SCAN+rVV10 relaxation, 5 runs (spin-polarised): from 56 s (12 atoms, 360 k-points, 2 steps) to 2.5 min (24 atoms, 180 k-points, 4 steps) on 16 vCPUs (Intel Xeon), summing to 7.4 min.", "Our DFT code, r²SCAN+rVV10 single point with band energies, 4 runs (12 atoms, 360 k-points, spin-polarised): from 18 s (bands at 37 k-points) to 73 s (bands at 11 k-points) on 16 vCPUs, summing to 3.6 min.", "Our DFT code, r²SCAN+rVV10 single point with density of states (12 atoms, 63 k-points, 504-point k-mesh for the density of states, spin-polarised): 22 s on 16 vCPUs (AMD EPYC).", "Our DFT code, r²SCAN+rVV10+SOC single point with density of states (12 atoms, 63 k-points, 504-point k-mesh for the density of states): 3.1 min on 16 vCPUs (AMD EPYC).", "Our DFT code, r²SCAN+rVV10+SOC single point with band energies (12 atoms, 63 k-points, bands at 19 k-points): 19 s on 16 vCPUs (AMD EPYC).", "Together these used 6.1 vCPU-hours."]}}